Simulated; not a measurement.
{"series": "Selective deposition: each precursor on a layer of SiMe₂(nOct)(NMe₂) [(dimethylamino)dimethyl(octyl)silane] on amorphous HfO₂ with 6.7 OH per nm²", "what_changes": "the precursor", "about": "These values are gathered from the members' own records, and the series may have further members that aren't given here. A pair of members is compared in the methods that have both. The methods disagree on it if two put it in opposite orders, each by more than any stated margin, and it's otherwise too close to tell if one is within that margin. Signs are counted likewise. A percentage is null where the mean size is within the margin. Agreement between methods doesn't show that they're right.", "quantities": [{"quantity": "the whole precursor's adsorption energy on the full layer, in eV", "methods_and_checks": ["Plane-wave PAW DFT on slabs in the DFT code. Learned potentials proposed the structures, r²SCAN+rVV10 converged them, and any other method is a single point on those. Energies have no zero-point terms. Each member has the fastest of its searched reactions, by transition-state theory at 250 °C and 10 Pa, so the sort can change along the series. A product can fall back until its by-product leaves, or until a further step uses it up, which is assumed to take a second. An H atom that splits off an arriving molecule on a metal is assumed not to return. The layer is one packing in a small periodic cell, on an ideal slab, and a missing molecule repeats in every cell. A real layer has a range of gaps, and boundaries and dirt, and can spread aside to make room. A co-reactant can also change it, as by hydrolysing a silane's remaining ligands. So these numbers don't say whether a real film grows. No barrier in a layer has been checked against a measurement. Forty cases on layers were searched again, from another seed and with twice the effort. In r²SCAN+rVV10, 76 bound states moved by 0.06 eV on average (5% of the binding), and three were lower by 0.2 to 0.9 eV. 126 reactions' tops moved by 0.15 eV (13% of their mean distance from the gas's level): 12 were lower by 0.2 to 1.3 eV, and 14 higher by 0.2 to 1.0. So the fastest rate at 250 °C moved over a hundredfold on 17 of 75 faces. Both searches share their potentials and their rules for sites, and can miss the same path. These are calculated steps on ideal slabs, and no forecast of whether or where a film grows, even where the methods agree. A rule that we built on such steps called 22 of 50 published cases of selective deposition rightly (44%), where always saying “no selectivity” gets 25."], "members": [{"member": "Hf(NMe₂)₄ [tetrakis(dimethylamido)hafnium]", "r²SCAN+rVV10": -0.93, "rev-vdW-DF2": -0.89, "optB88-vdW": -1.37, "HSE06-D3(BJ)": -1.01, "ωB97M-V": -1.1}, {"member": "HfCl₄ [hafnium tetrachloride]", "r²SCAN+rVV10": -0.59, "rev-vdW-DF2": -0.56, "optB88-vdW": -0.79, "HSE06-D3(BJ)": -0.72, "ωB97M-V": -0.65}]}, {"quantity": "the energy of the fastest reaction's top on the full layer, from the reactants, in eV"}, {"quantity": "the whole precursor's adsorption energy on the layer with one molecule missing, in eV", "methods_and_checks": ["Plane-wave PAW DFT on slabs in the DFT code. Learned potentials proposed the structures, r²SCAN+rVV10 converged them, and any other method is a single point on those. Energies have no zero-point terms. Each member has the fastest of its searched reactions, by transition-state theory at 250 °C and 10 Pa, so the sort can change along the series. A product can fall back until its by-product leaves, or until a further step uses it up, which is assumed to take a second. An H atom that splits off an arriving molecule on a metal is assumed not to return. The layer is one packing in a small periodic cell, on an ideal slab, and a missing molecule repeats in every cell. A real layer has a range of gaps, and boundaries and dirt, and can spread aside to make room. A co-reactant can also change it, as by hydrolysing a silane's remaining ligands. So these numbers don't say whether a real film grows. No barrier in a layer has been checked against a measurement. Forty cases on layers were searched again, from another seed and with twice the effort. In r²SCAN+rVV10, 76 bound states moved by 0.06 eV on average (5% of the binding), and three were lower by 0.2 to 0.9 eV. 126 reactions' tops moved by 0.15 eV (13% of their mean distance from the gas's level): 12 were lower by 0.2 to 1.3 eV, and 14 higher by 0.2 to 1.0. So the fastest rate at 250 °C moved over a hundredfold on 17 of 75 faces. Both searches share their potentials and their rules for sites, and can miss the same path. These are calculated steps on ideal slabs, and no forecast of whether or where a film grows, even where the methods agree. A rule that we built on such steps called 22 of 50 published cases of selective deposition rightly (44%), where always saying “no selectivity” gets 25."], "members": [{"member": "Hf(NMe₂)₄ [tetrakis(dimethylamido)hafnium]", "r²SCAN+rVV10": -0.93, "rev-vdW-DF2": -0.87, "optB88-vdW": -1.27, "HSE06-D3(BJ)": -0.92, "ωB97M-V": -1.04}, {"member": "HfCl₄ [hafnium tetrachloride]", "r²SCAN+rVV10": -2.3, "rev-vdW-DF2": -1.92, "optB88-vdW": -2.22, "HSE06-D3(BJ)": -2.45, "ωB97M-V": -2.51}]}, {"quantity": "the energy of the fastest reaction's top on the layer with one molecule missing, from the reactants, in eV"}]}